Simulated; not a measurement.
{"formula": "Cr2GeS4", "space_group": "Fd-3m", "property": "phonon spectrum", "method": {"name": "harmonic phonons by finite displacements in r²SCAN", "program": "Our DFT code for the forces and phonopy 4.13 for the interpolation, with our own scripts for the force constants and sums", "known_error": "In our tests of r²SCAN, 11 of 136 crystals with a measured structure had an imaginary mode, and in 7 crystals whose lowest mode was at 20i to 73i cm⁻¹, VASP's lay within 9 cm⁻¹ of it."}, "notes": ["The force constants are from frozen waves at 3 distinct wavevectors, on a superlattice that is at least 14 Å across.", "The electrons are smeared by 0.15 eV, which weakens any anomaly that comes from the Fermi surface.", "The zone's boundary is listed only where a wave doubles the cell.", "The k-points can move a metal's low modes far: in our tests a denser mesh raised one by half in one metal, and made a large imaginary one real in another.", "The dispersion's lines are in the reciprocal axes of the conventional cell, and run from Γ up to the wave that doubles the primitive cell. A point with * is interpolated, which is least sure for the lowest branches, and can make a real mode imaginary.", "A negative frequency is an imaginary one.", "The remaining notes are on the crystal's structure and ground state.", "Without a U, r²SCAN can turn an insulating sulfide or selenide with moments into a metal, as r²SCAN did GaV₄S₈ in our tests, though most such metals had no gap in HSE06 either.", "r²SCAN can give a metal moments that are too large, or that the real one lacks, and can choose the wrong order."], "caution": "Some of these results are doubtful; see the notes after them.", "structure": {"origin_choice": 2, "cell": {"a": 10.28}, "sites": [["Cr", "16c", 0, 0, 0], ["Ge", "8b", 0.375, 0.375, 0.375], ["S", "32e", 0.2356, 0.2356, 0.2356]], "relaxed_in": "r²SCAN", "starting_structure": "a calculated one from the Open Quantum Materials Database"}, "values": {"has_imaginary_modes": true, "most_imaginary_frequency_cm-1": -57, "most_imaginary_at": "X", "highest_frequency_cm-1": 312, "optical_frequencies_at_gamma_cm-1": [103, 103, 103, 106, 106, 106, 126, 126, 126, 168, 168, 211, 211, 211, 221, 221, 221, 233, 233, 247, 247, 247, 258, 258, 258, 266, 266, 266, 268, 282, 282, 284, 284, 284, 297, 303, 306, 306, 306], "frequencies_at_zone_boundary_cm-1": {"X": [-57, -57, 73, 73, 114, 114, 119, 119, 129, 129, 154, 154, 157, 157, 170, 170, 201, 201, 224, 224, 235, 235, 242, 242, 250, 250, 268, 268, 273, 273, 280, 280, 286, 286, 294, 294, 296, 296, 301, 301, 302, 302], "L": [-33, -33, 76, 76, 91, 116, 116, 116, 121, 128, 137, 137, 152, 172, 172, 200, 200, 202, 202, 227, 234, 236, 253, 253, 253, 253, 264, 266, 266, 271, 271, 273, 278, 278, 278, 284, 284, 292, 292, 296, 303, 312]}, "dispersion_cm-1": {"(ζ, 0, 0)": {"ζ = 0": [0, 0, 0, 103, 103, 103, 106, 106, 106, 126, 126, 126, 168, 168, 211, 211, 211, 221, 221, 221, 233, 233, 247, 247, 247, 258, 258, 258, 266, 266, 266, 268, 282, 282, 284, 284, 284, 297, 303, 306, 306, 306], "ζ = 1/2*": [-29, -29, 62, 84, 84, 106, 112, 112, 120, 134, 136, 136, 164, 172, 188, 198, 198, 215, 215, 228, 231, 233, 238, 248, 248, 249, 270, 270, 271, 271, 271, 276, 281, 282, 284, 284, 285, 300, 301, 301, 301, 303], "ζ = 1": [-57, -57, 73, 73, 114, 114, 119, 119, 129, 129, 154, 154, 157, 157, 170, 170, 201, 201, 224, 224, 235, 235, 242, 242, 250, 250, 268, 268, 273, 273, 280, 280, 286, 286, 294, 294, 296, 296, 301, 301, 302, 302]}, "(ζ, ζ, 0)": {"ζ = 0": [0, 0, 0, 103, 103, 103, 106, 106, 106, 126, 126, 126, 168, 168, 211, 211, 211, 221, 221, 221, 233, 233, 247, 247, 247, 258, 258, 258, 266, 266, 266, 268, 282, 282, 284, 284, 284, 297, 303, 306, 306, 306], "ζ = 1/2*": [12, 33, 44, 75, 102, 106, 111, 117, 120, 121, 129, 153, 157, 177, 179, 185, 198, 209, 213, 222, 227, 232, 250, 253, 258, 259, 259, 261, 268, 271, 275, 275, 281, 282, 283, 285, 285, 294, 295, 302, 303, 306], "ζ = 1": [-57, -57, 73, 73, 114, 114, 119, 119, 129, 129, 154, 154, 157, 157, 170, 170, 201, 201, 224, 224, 235, 235, 242, 242, 250, 250, 268, 268, 273, 273, 280, 280, 286, 286, 294, 294, 296, 296, 301, 301, 302, 302]}, "(ζ, ζ, ζ)": {"ζ = 0": [0, 0, 0, 103, 103, 103, 106, 106, 106, 126, 126, 126, 168, 168, 211, 211, 211, 221, 221, 221, 233, 233, 247, 247, 247, 258, 258, 258, 266, 266, 266, 268, 282, 282, 284, 284, 284, 297, 303, 306, 306, 306], "ζ = 1/4*": [-13, -13, 53, 89, 89, 110, 110, 112, 115, 121, 131, 131, 171, 171, 188, 201, 201, 214, 214, 228, 237, 240, 240, 246, 252, 252, 259, 264, 264, 270, 270, 279, 279, 279, 280, 283, 283, 298, 300, 300, 301, 309], "ζ = 1/2": [-33, -33, 76, 76, 91, 116, 116, 116, 121, 128, 137, 137, 152, 172, 172, 200, 200, 202, 202, 227, 234, 236, 253, 253, 253, 253, 264, 266, 266, 271, 271, 273, 278, 278, 278, 284, 284, 292, 292, 296, 303, 312]}}, "density_of_states": {"bin_width_cm-1": 20, "percent_of_modes": [1, 1, 2, 2, 2, 9, 6, 4, 6, 4, 5, 8, 8, 18, 15, 6], "percent_imaginary": 3.0}, "mean_frequency_cm-1": null, "zero_point_energy_meV_per_atom": null, "vibrational_entropy_J_per_K_mol_atoms": null, "isochoric_heat_capacity_J_per_K_mol_atoms": null}, "ground_state": {"method": "r²SCAN", "program": "our DFT code", "energy_above_hull_meV_per_atom": 86, "magnetic_order": "ferromagnetic"}, "notes_on_the_results": {"notes": ["The imaginary modes weren't calculated again with more k-points, although too few can make one where the bands are steep.", "There are imaginary modes at 2 of the 3 wavevectors that were calculated. The lowest calculated mode is 57i cm⁻¹ at X. It has 63% of its kinetic energy on S and 34% on Cr, and moves the atoms mostly across the wavevector. S moves furthest. So in r²SCAN the crystal would distort at 0 K, but that functional can invent such a mode in a magnetic metal. In our test it gave a stable ferromagnet (hcp Co) a mode of about 250i cm⁻¹ in two codes, where PBEsol has a real one at 266 cm⁻¹.", "The sums over the modes don't count as values, since they need every mode to be real. With every imaginary mode, which is 3.0% of all, taken as a real one of the same size, the sums over the zone give a mean frequency of 207 cm⁻¹, a zero-point energy of 38.5 meV per atom, and at 298 K an entropy of 29.6 and a heat capacity of 22.7 J/(K·mol of atoms).", "The forces are those of its calculated ferromagnetic order at 0 K."]}, "run_times": {"this_property": ["Our DFT code, r²SCAN single point (14 atoms, 6×6×6 k-mesh, spin-polarised): 19 s on 4 vCPUs (AMD EPYC).", "Our DFT code, r²SCAN single point, 14 runs (spin-polarised): from 34 s (14 atoms, 6×6×6 k-mesh) to 2.5 min (28 atoms, 108 k-points) on 16 vCPUs, summing to 24 min.", "phonopy, phonon spectrum and thermal properties from given force constants (14 atoms): 2 s on 4 vCPUs (AMD EPYC).", "phonopy, phonon density of states from given force constants (14 atoms): 2 s on 4 vCPUs (AMD EPYC).", "phonopy, phonon dispersion from given force constants (14 atoms): 2 s on 4 vCPUs (AMD EPYC).", "Together these used 6.4 vCPU-hours."]}}